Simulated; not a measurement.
{"fragment": "SiClI", "formula": "SiClI", "face": "C49-TiSi₂(021)", "about": "Part of a network of reactions for the thermal atomic layer deposition of TiSi2 on itself. The slab was cut from the crystal at rev-vdW-DF2's lattice (a = 3.537, b = 13.585, c = 3.572 Å), and is 8.6 Å thick, with its lowest 56% of atoms held and Si outermost. In rev-vdW-DF2 it had the lowest surface energy, by only 0.1%, of 34 endings of 9 low-index faces that aren't polar, each in its smallest cell, at chemical potentials midway between those of the film's equilibria with its two neighbouring solids. In rev-vdW-DF2's tests of this slab with Cl, CO and an adatom, a finer k-mesh than the energies' moved an energy of adsorption by up to 0.010 eV (0.7%), a wider cell (where the site was the same) by 0.01 eV (0.8%), and more held layers by 0.04 eV (3.3%), where the percentages are of those energies' mean size. By rev-vdW-DF2's static energies this ending would take up more Si even at the film's Si-poor limit, so a lone fragment here binds to a face that would probably be partly covered. The solid TiSi2 of a cycle's reactions is the usual form, against which this one's static energy is -0.015 eV an atom in rev-vdW-DF2. The film is taken to be this form of the crystal, though it may grow in another, or be amorphous.", "method": "Plane-wave PAW DFT. rev-vdW-DF2 made the structures and vibrations, from starts that learned potentials proposed, and r²SCAN+rVV10, optB88-vdW and RPBE are single points on those structures. optB88-vdW is close kin to rev-vdW-DF2, so their agreement shows little, and RPBE has no dispersion, so it binds large fragments too weakly. A star marks what is adsorbed. Each fragment is alone in its cell on a clean face, where a film that grows is crowded and rough. Energies are electronic, with no zero-point energy unless they say so. The slab is Ti30Si60, with its lowest 50 atoms held, in a cell of 1.36 nm² by 25 Å, with a dipole correction. Its k-mesh is 2×2 shifted for structures and 3×3 for energies, which are extrapolated from a Gaussian smearing of 0.2 eV. Each energy had a search for lower electronic states. rev-vdW-DF2's also tested for a magnet, and the other methods have spin only where it found one. Free molecules and solids were relaxed in rev-vdW-DF2 too, in cells and meshes of their own, and each method has one cutoff for them and the slab. Atoms count as bonded within 1.22 times the sum of their covalent radii plus 0.1 Å, and hollows of different stacking aren't told apart. Wavenumbers are with the slab held still, so by the reduced mass the stretch of a bond to one of its atoms is too low, by up to about half where that atom is much the lighter.", "search": "The learned potential PET-MAD relaxed 112 starts, which were made by docking it at random sites. It then tried 64 changes to the lowest. Another learned potential relaxed 144 more starts. DFT relaxed 5 of the proposed structures.", "known_errors": ["Against 9 binding energies of H, O and small molecules on Ru, Rh and Ir, derived from measurements, the mean absolute error was 0.33 eV (29% of the mean size) in rev-vdW-DF2, 0.49 (43%) in r²SCAN+rVV10, 0.33 (29%) in optB88-vdW and 0.29 (25%) in RPBE. In rev-vdW-DF2, all of them were too strong. RPBE's error is mostly that of NH₃ and two alkanes, which it binds too weakly or not at all. In rev-vdW-DF2, 7 differences between them of over 0.2 eV (0.61 on average) were 25% off, and 100% had the right sign. So rev-vdW-DF2 missed our pass mark (0.2 eV and 25%, with differences under 50% off and 85% right in sign). Trends between faces are barely tested. No measured case had a halogen, a precursor or a large ligand, or was on Mo or a compound.", "A random 75 early fragments were searched again, about three times as hard and from another seed. In rev-vdW-DF2 that found a state over 0.1 eV lower (3% of a mean formation energy) in 6 of them, by at most 0.8 eV. The larger ones among them had had about 50 to 65 starts on PET-MAD, where later ones have 112."], "first_starts_that_became_something_else_on_PET-MAD": {"SiCl* + I*": 31, "SiI* + Cl*": 9, "Cl* + I* + Si*": 6}, "formation_energy_eV": {"reaction": "HCl(g) + SiH4(g) + HI(g) → SiClI* + 3 H2(g)", "rev-vdW-DF2": -2.38, "r²SCAN+rVV10": -2.48, "optB88-vdW": -2.38, "RPBE": -1.56, "range": "0.92 eV, 42% of their mean size (0.10 eV without RPBE)", "signs": "agree"}, "in_rev-vdW-DF2": {"bonded": "Si to 2 Si", "bonds_to_the_slab_Å": {"Si2–Si(s)": [2.39, 2.39]}, "own_bonds_Å": {"Cl1–Si2": 2.1, "Si2–I3": 2.52}, "bader_charge_e": -0.18, "bader_charges_e": {"Cl1": -0.74, "Si2": 0.97, "I3": -0.41}, "work_function_eV": {"clean": 4.95, "with_it": 5.04}, "largest_move_of_a_slab_atom_Å": 0.12, "wavenumbers_cm-1": "25 33 59 63 109 163 276 324 481", "poses_and_their_eV_above_it_on_the_structures_mesh": [["Si to 1 Si and 1 Ti; I to 1 Si and 1 Ti", -0.02], ["Si to 2 Si", 0.0], ["Si to 2 Si", 0.06], ["Si to 2 Si and 1 Ti; I to 1 Ti", 0.11], ["Si to 1 Si and 1 Ti", 0.19]], "structure_Å": "Cl1 0.00 0.00 2.68; Si2 -1.04 -1.20 1.31; I3 -2.35 -2.71 2.85; Si(s) 0.17 -2.44 -0.33; Si(s) -2.45 -0.17 -0.33"}, "run_times": ["a search for a fragment's poses with the learned potential PET-MAD (93 atoms): 550 s on 16 vCPUs (Intel Xeon).", "relaxations with a learned potential, and not DFT (93 atoms): 20 s on one shared H100.", "rev-vdW-DF2 relaxation of a slab, 6 runs (90 to 93 atoms): 52 to 134 s each on 16 vCPUs (AMD EPYC, Intel Xeon).", "rev-vdW-DF2 single point on a slab, with a search for lower electronic states, 4 runs (90 to 93 atoms): 31 to 735 s each on 16 vCPUs (AMD EPYC, Intel Xeon).", "r²SCAN+rVV10 single point on a slab, with a search for lower electronic states, 2 runs (90 to 93 atoms): 119 to 135 s each on 16 vCPUs (AMD EPYC).", "optB88-vdW single point on a slab, with a search for lower electronic states, 2 runs (90 to 93 atoms): 33 to 91 s each on 16 vCPUs (AMD EPYC, Intel Xeon).", "RPBE single point on a slab, with a search for lower electronic states, 2 runs (90 to 93 atoms): 44 to 72 s each on 16 vCPUs (AMD EPYC, Intel Xeon).", "rev-vdW-DF2 force constants of an adsorbate by finite differences in the DFT code (93 atoms): 527 s on 16 vCPUs (Intel Xeon)."]}